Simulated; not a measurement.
{"step": "Ru(EtCp)2* → Ru(cyclo[C(CHCH3)CHCHCHCH])(EtCp)* + H*", "covered_by": "(EtCp)*, 2 in the cell, or 1.3 a nm²", "abbreviations": {"EtCp": "ethylcyclopentadienyl, C7H9"}, "face": "Ru(0001)", "about": "Part of a network of reactions for the thermal atomic layer deposition of Ru on itself. The slab was cut from the crystal at rev-vdW-DF2's lattice (a = 2.711, c = 4.276 Å), and is 6.4 Å thick, with its lowest 50% of atoms held. In rev-vdW-DF2's tests of this slab with Cl, CO and an adatom, a finer k-mesh than the energies' moved an energy of adsorption by up to 0.01 eV (0.5%), a wider cell (where the site was the same) by 0.01 eV (0.6%), and more held layers by 0.07 eV (3.3%), where the percentages are of those energies' mean size.", "method": "Plane-wave PAW DFT in our DFT code. rev-vdW-DF2 made the structures and vibrations, from starts that learned potentials proposed, and r²SCAN+rVV10, optB88-vdW and RPBE are single points on those structures. optB88-vdW is close kin to rev-vdW-DF2, so their agreement shows little. RPBE has no dispersion, so it binds large fragments too weakly, to the slab and to each other. A star marks what is adsorbed. Energies are electronic, with no zero-point energy unless they say so. PET-MAD ran with D3 dispersion. The slab is Ru100, with its lowest 50 atoms held, in a cell of 1.59 nm² by 27.5 Å, with a dipole correction. Its k-mesh is 2×2 shifted for structures and 3×3 shifted for energies, which are extrapolated from a Gaussian smearing of 0.2 eV. Each energy had a search for lower electronic states. rev-vdW-DF2's also tested for a magnet, and the other methods have spin only where it found one. In a bond or a structure the slab's atoms are marked (s) and the layer's (l), and z is from the slab's highest atom under the layer alone. Atoms count as bonded within 1.22 times the sum of their covalent radii plus 0.1 Å, and hollows of different stacking aren't told apart. Wavenumbers are with the slab held still, so by the reduced mass the stretch of a bond to one of its atoms is too low, by up to about half where that atom is much the lighter. The layer is held still too, so the stretch of a heavy atom's bond to one of its light atoms can be several times too low. The layer's copies are spectators, and whatever the equation names is added to them. Every structure has that same count, which stay whole on the slab but are arranged anew, and its energy is taken against the layer alone, as its own search arranged it, which needn't be the lowest way. What is added can squeeze the spectators into the rest of a small cell, which can cost more than on a wide face at this coverage. Only a metal atom that is added, bare or in a complex, may bond to spectators, and not if one of its ligands is their like. Any other bond to one counts as another species, and so as another step. Whether such a layer would form, or last at a process's temperature, isn't tested here. Each reactant and product is at its lowest found, in a cell of its own with the whole layer. But Ru(EtCp)2* was sought by landing the free molecule, so a lower form may lie behind a barrier. A path may pass through such a form, and the values still count from the given one.", "the_layer_alone_in_rev-vdW-DF2": {"copies_by_their_bonds": {"C to 1 Ru (×5)": 2}}, "search": "The learned potential PET-MAD began 18 scans and 40 guesses with the bonds half made, tried tops in 112 further arrangements of the spectators, and refined the lowest. DFT tried 3 of its lowest paths, and a lower one may exist. Moves between sites, of the spectators too, are taken to be faster than the step.", "known_errors": ["Against 15 barriers of small molecules on Ru, Rh, Ir and NiAl, derived from measurements (three are those of functionals that match molecular beams, one of them RPBE), the mean absolute error was 0.41 eV (46% of the mean size) in rev-vdW-DF2, 0.50 (55%) in r²SCAN+rVV10, 0.35 (39%) in optB88-vdW and 0.16 (18%) in RPBE. On average rev-vdW-DF2 put the 7 from the gas 0.56 eV (77%) too low, the 5 splittings on the surface 0.29 eV (31%) too low and the 3 recombinations 0.28 eV (22%) too high. In rev-vdW-DF2, 29 differences between them of over 0.2 eV (0.87 on average) were 58% off, and 86% had the right sign. So rev-vdW-DF2 missed our pass mark (0.2 eV and 25%, with differences under 50% off and 85% right in sign). RPBE met it. Trends between faces are barely tested. No measured case had a halogen, a precursor or a large ligand, or was on Mo or a silicide.", "In all 26 whole reactions that were checked against tabulated enthalpies (of metal halides, carbonyls and RuO₄), all four methods put the way from the gaseous precursor to the film too far uphill, by a mean 1.6 to 1.9 eV a molecule (47% to 57% of the mean size). Their spread doesn't show this error, and how it's shared among the steps is unknown.", "That check is of clean faces. Among spectators only two values were checked, water's binding among O on Ru and CO's barrier to burning among O on Rh (with 0.44 of a layer, against the measured 0.5), and the mean absolute error was 0.18 eV (20% of the mean size) in rev-vdW-DF2, 0.33 (37%) in r²SCAN+rVV10, 0.18 (21%) in optB88-vdW and 0.27 (30%) in RPBE. These are too few for a pass.", "A lower arrangement may exist. A fragment that is no step's reactant has seldom had such a start.", "Of 161 random states and tops on covered faces, a search twice as long from another seed found one lower by over 0.1 eV for 29 (18%), by 1.12 eV at most, and only a higher one for 25. It found one for 1 of the 2 that had none.", "In 14 random cases with no spin in the narrower cells, VASP's r²SCAN+rVV10 gave the saddles' heights over their two ends within 0.008 eV of this program's on average (1.0% of their mean size), and 0.04 eV at worst."], "outcome": "The top is a saddle that was converged on DFT's forces, with a negative curvature along its mode. DFT relaxations from its two sides gave the structures before and after it. Those could stop at 0.05 eV/Å, so either may be a shelf and no true minimum.", "top_above_the_reactants_eV": {"covered": {"rev-vdW-DF2": 0.56, "r²SCAN+rVV10": 0.51, "optB88-vdW": 0.68, "RPBE": 0.96, "range": "0.45 eV, 66% of their mean size (0.17 eV without RPBE)"}, "clean": {"rev-vdW-DF2": 0.39, "r²SCAN+rVV10": 0.37, "optB88-vdW": 0.52, "RPBE": 0.7}}, "top_above_the_free_molecule_eV": {"covered": {"rev-vdW-DF2": -0.58, "r²SCAN+rVV10": -0.92, "optB88-vdW": -0.59, "RPBE": 2.05, "range": "2.97 eV, 287% of their mean size (0.34 eV without RPBE)", "signs": "differ, but only by RPBE's"}, "clean": {"rev-vdW-DF2": -1.06, "r²SCAN+rVV10": -1.46, "optB88-vdW": -0.93, "RPBE": 1.27}}, "rise_of_the_top_from_the_clean_face_eV": {"rev-vdW-DF2": 0.47, "r²SCAN+rVV10": 0.54, "optB88-vdW": 0.35, "RPBE": 0.78, "range": "0.43 eV, 80% of their mean size (0.19 eV without RPBE)", "signs": "agree"}, "rates": {"about": "By transition-state theory, at kT/h over the highest in free energy of the top and the two sides, with no tunnelling, diffusion or count of equivalent paths. Where two fragments meet, a constant is per site, and is to be multiplied by both coverages. The adsorbate's atoms vibrate harmonically on a rigid slab, with imaginary modes and those under 50 cm⁻¹ raised to that, which understates the entropy of what is loosely bound. They leave out the layer's own vibrations and the entropy of its arrangements. The products apart have no energy here, so no rise to them is counted.", "°C": [200, 300, 400], "forward": {"rev-vdW-DF2_zero_point_change_to_the_top_eV": -0.15, "rev-vdW-DF2_prefactor_over_the_top_at_300_°C_per_s": "5.1e+12", "log10_rate_constant_per_s": {"rev-vdW-DF2": [8.2, 9.1, 9.7], "r²SCAN+rVV10": [8.7, 9.5, 10.0], "optB88-vdW": [6.9, 8.0, 8.8], "RPBE": [4.0, 5.6, 6.7], "range": [4.7, 3.9, 3.3], "range_without_RPBE": [1.8, 1.5, 1.2]}}, "from_the_gas": {"about": "Of an ideal gas that is trapped at every collision, and then either leaves or takes this step, on 15 sites a nm². It assumes a free way to where the path begins, which may be a ready hole in the layer, so the real chance may be orders of magnitude lower.", "collisions_per_site_and_s_at_10_Pa": [4800.0, 4300.0, 4000.0], "log10_chance_per_collision_if_the_way_in_is_free": {"rev-vdW-DF2": [0.0, 0.0, -0.1], "r²SCAN+rVV10": [0.0, 0.0, 0.0], "optB88-vdW": [0.0, 0.0, -0.1], "RPBE": [-25.3, -21.7, -19.0], "range": [25.3, 21.7, 19.0], "range_without_RPBE": [0.0, 0.0, 0.1]}}}, "in_rev-vdW-DF2": {"apart": {"Ru(EtCp)2*": "C to 1 Ru (×2); C to 2 Ru; H to 1 Ru", "H*": "H to 3 Ru"}, "along_the_path": {"before": {"eV_against_the_top_on_the_structures_mesh": -0.36, "parting_C22–H24_Å": 1.13, "bonded": "C to 1 Ru"}, "top": {"eV_against_the_top_on_the_structures_mesh": 0.0, "parting_C22–H24_Å": 1.44, "bonded": "C to 1 Ru (×4); H to 1 Ru"}, "after": {"eV_against_the_top_on_the_structures_mesh": -0.67, "parting_C22–H24_Å": 2.38, "bonded": "C to 1 Ru (×5); H to 3 Ru"}}, "at_the_top": {"bonds_to_the_slab_Å": {"C22–Ru(s)": [2.37], "H24–Ru(s)": [1.68], "C26–Ru(s)": [2.36], "C30–Ru(s)": [2.51], "C32–Ru(s)": [2.33]}, "own_bonds_Å": {"C2–C6": 1.53, "Ru1–C9": 2.17, "C6–C9": 1.5, "Ru1–C10": 2.17, "C9–C10": 1.44, "Ru1–C12": 2.18, "C10–C12": 1.44, "Ru1–C14": 2.18, "C12–C14": 1.44, "Ru1–C16": 2.17, "C9–C16": 1.44, "C14–C16": 1.43, "C18–C22": 1.52, "Ru1–C25": 2.3, "C22–C25": 1.47, "Ru1–C26": 2.25, "C25–C26": 1.46, "Ru1–C28": 2.19, "C26–C28": 1.47, "Ru1–C30": 2.18, "C28–C30": 1.46, "Ru1–C32": 2.21, "C25–C32": 1.47, "C30–C32": 1.47}, "bader_charge_e": -0.18, "bader_charges_e": {"Ru1": 0.61, "C2": 0.03, "C6": 0.07, "C9": -0.08, "C10": -0.11, "C12": -0.1, "C14": -0.1, "C16": -0.11, "C18": 0.02, "C22": -0.06, "C25": -0.1, "C26": -0.2, "C28": -0.17, "C30": -0.19, "C32": -0.21}, "work_function_eV": {"the_layer_alone": 4.08, "with_it": 3.39}, "wavenumbers_cm-1": "830i 26 36 38 58 75 79 86 108 126 134 171 185 218 221 250 264 299 344 357 367 388 406 416 433 447 461 504 568 570 585 611 620 692 699 725 753 770 784 798 808 810 841 853 866 886 936 951 957 964 1004 1007 1018 1027 1029 1036 1041 1059 1106 1142 1184 1188 1212 1239 1248 1275 1283 1299 1324 1346 1348 1357 1362 1378 1378 1420 1423 1424 1439 1449 1456 1840 2896 2905 2942 2945 2956 2972 2995 3007 3014 3087 3099 3114 3118 3126 3128 3134 3144", "to_the_nearest_spectators_Å": ["H29–H(l) 2.26", "H3–H(l) 2.59"], "structure_Å": "Ru1 0.00 0.00 4.05; C2 -3.08 2.07 4.91; H3 -2.94 1.68 3.89; H4 -3.66 3.00 4.84; H5 -3.69 1.34 5.47; C6 -1.74 2.32 5.60; H7 -1.19 3.12 5.06; H8 -1.92 2.72 6.62; C9 -0.85 1.12 5.71; C10 -1.25 -0.26 5.81; H11 -2.28 -0.62 5.77; C12 -0.08 -1.08 5.95; H13 -0.07 -2.16 6.06; C14 1.06 -0.21 5.95; H15 2.10 -0.51 6.04; C16 0.59 1.14 5.80; H17 1.21 2.03 5.76; C18 1.25 -3.41 3.11; H19 1.19 -4.51 3.16; H20 2.20 -3.17 2.60; H21 1.28 -3.00 4.14; C22 0.06 -2.84 2.35; H23 -0.90 -3.14 2.81; H24 -0.03 -3.90 1.38; C25 0.07 -1.37 2.21; C26 1.24 -0.49 2.25; H27 2.25 -0.81 2.47; C28 0.79 0.90 2.22; H29 1.44 1.76 2.35; C30 -0.67 0.90 2.19; H31 -1.32 1.77 2.30; C32 -1.11 -0.50 2.21; H33 -2.13 -0.84 2.41; Ru(s) 0.04 -2.97 -0.02; Ru(s) 1.43 -0.62 -0.10; Ru(s) 0.03 1.72 -0.09; Ru(s) -1.36 -0.61 -0.10; H(l) 0.17 3.62 2.54; H(l) -4.60 0.39 2.39"}}, "notes": ["In RPBE the reactant lies above the free molecule at this structure, so barriers and rates from that state mean little there."], "doubts": ["The barrier to getting through the layer from the gas has no estimate here, and may be what limits this step."], "run_times": ["a search for a fragment's layers with the learned potential PET-MAD (244 atoms): 4,527 s on 16 vCPUs (AMD EPYC).", "anneals by molecular dynamics, and relaxations with a learned potential, and not DFT (132 atoms): 118 s on one shared H100.", "relaxations with a learned potential, and not DFT (132 atoms): 2 s on one shared H100.", "rev-vdW-DF2 relaxation of a slab in our DFT code, 4 runs (132 atoms): 571 to 856 s each on 16 vCPUs (AMD EPYC).", "rev-vdW-DF2 single point on a slab in our DFT code, with a search for lower electronic states, 2 runs (132 atoms): 63 to 783 s each on 16 vCPUs (AMD EPYC).", "a search for a fragment's poses with the learned potential PET-MAD (133 atoms): 593 s on 16 vCPUs (AMD EPYC).", "a search for a step's saddles with the learned potential PET-MAD, 2 runs (133 to 165 atoms): 1,042 to 2,957 s each on 16 vCPUs (AMD EPYC).", "a search for a fragment's poses among spectators with the learned potential PET-MAD (165 atoms): 684 s on 16 vCPUs (AMD EPYC).", "rev-vdW-DF2 search for a saddle and its ends in our DFT code, with the learned potential PET-MAD choosing the steps (165 atoms): 3,040 s on 16 vCPUs (AMD EPYC).", "r²SCAN+rVV10 single point on a slab in our DFT code, with a search for lower electronic states, 2 runs (132 to 165 atoms): 527 to 537 s each on 16 vCPUs (AMD EPYC).", "optB88-vdW single point on a slab in our DFT code, with a search for lower electronic states, 2 runs (132 to 165 atoms): 120 to 169 s each on 16 vCPUs (AMD EPYC).", "RPBE single point on a slab in our DFT code, with a search for lower electronic states, 2 runs (132 to 165 atoms): 112 to 142 s each on 16 vCPUs (AMD EPYC).", "a run of our DFT code that needed more memory (165 atoms): 693 s on 16 vCPUs (AMD EPYC).", "rev-vdW-DF2 single point on a slab in our DFT code, with a search for lower electronic states (165 atoms): 898 s on 32 vCPUs (Intel Xeon).", "rev-vdW-DF2 force constants of an adsorbate by finite differences in our DFT code, 6 runs (165 atoms): 1,367 to 5,016 s each on 16 vCPUs (AMD EPYC, Intel Xeon)."]}